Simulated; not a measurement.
{"formula": "C16H16N2O3S", "space_group": "P-1", "property": "Bader charges", "method": {"name": "r²SCAN+rVV10, with Bader's analysis of the density", "program": "our DFT code", "known_error": "In our tests on over 100 crystals, our DFT code's and VASP's mean charges of an element differed by 0.01 e in the median, and by about 0.3 e at most, in perchlorates, where our DFT code's match a calculation with all the electrons."}, "notes": ["Sites are numbered by element in the order of the structure's list, and are given only where an element's atoms differ by 0.05 e or more.", "A Bader charge is not an oxidation state: in a salt it's usually smaller, and in an alloy it also counts how the atoms share the space.", "Our own script averages the atoms' charges, and gives any maximum of the density on a bond between two like atoms of a non-metal or metalloid to those atoms.", "The remaining notes are on the crystal's structure and ground state.", "In a crystal of molecules, the gap in r²SCAN+rVV10 was typically 35 to 45% narrower than by G₀W₀ in our tests."], "values": {"mean_charges_e": {"C": 0.27, "H": 0.12, "O": -1.18, "N": -1.32, "S": -0.02}, "charges_of_unlike_sites_e": {"C1": -0.04, "C2": 1.43, "C3": -0.03, "C4": 0.0, "C5": 0.45, "C6": -0.02, "C7": 0.54, "C8": 0.54, "C9": 0.4, "C10": -0.01, "C11": -0.02, "C12": -0.02, "C13": 0.74, "C14": -0.03, "C15": -0.03, "C16": 0.45, "H1": 0.08, "H2": 0.51, "H3": 0.05, "H4": 0.06, "H5": 0.06, "H6": 0.09, "H7": 0.48, "H8": 0.1, "H9": 0.08, "H10": 0.05, "H11": 0.05, "H12": 0.04, "H13": 0.04, "H14": 0.08, "H15": 0.06, "H16": 0.05, "O1": -1.22, "O2": -1.17, "O3": -1.16}, "mean_basin_volumes_Å3": {"C": 9.5, "H": 6.0, "O": 15.1, "N": 12.9, "S": 31.9}}, "structure": {"cell": {"a": 7.393, "b": 8.996, "c": 12.022, "alpha": 92.1, "beta": 104.4, "gamma": 111.02}, "sites": [["C", "2i", 0.0187, 0.193, 0.4482], ["C", "2i", 0.0139, 0.7451, 0.3532], ["C", "2i", 0.0646, 0.3018, 0.5471], ["C", "2i", 0.1047, 0.2417, 0.3596], ["C", "2i", 0.1621, 0.6065, 0.9223], ["C", "2i", 0.197, 0.4607, 0.5539], ["C", "2i", 0.2336, 0.4017, 0.3663], ["C", "2i", 0.224, 0.8732, -0.0024], ["C", "2i", 0.2326, 0.9792, 0.0893], ["C", "2i", 0.2747, 0.1403, 0.0785], ["C", "2i", 0.2611, 0.9312, 0.8966], ["C", "2i", 0.2789, 0.5123, 0.4638], ["C", "2i", 0.2889, 0.9577, 0.298], ["C", "2i", 0.3086, 0.1973, 0.9766], ["C", "2i", 0.3022, 0.0926, 0.8865], ["C", "2i", 0.4081, 0.6018, 0.2641], ["H", "2i", 0.0723, 0.1583, 0.2834], ["H", "2i", 0.0556, 0.8084, 0.1722], ["H", "2i", 0.039, 0.5996, 0.8472], ["H", "2i", 0.0825, 0.9311, 0.5594], ["H", "2i", 0.127, 0.4906, 0.9536], ["H", "2i", 0.2339, 0.545, 0.6307], ["H", "2i", 0.2837, 0.9102, 0.461], ["H", "2i", 0.2793, 0.2203, 0.1496], ["H", "2i", 0.2637, 0.8536, 0.8268], ["H", "2i", 0.3027, 0.6397, 0.8978], ["H", "2i", 0.3029, 0.6632, 0.2537], ["H", "2i", 0.3384, 0.3227, 0.9674], ["H", "2i", 0.33, 0.1353, 0.8068], ["H", "2i", 0.3791, 0.6366, 0.4713], ["H", "2i", 0.4564, 0.6002, 0.1859], ["H", "2i", 0.4601, 0.3376, 0.6618], ["O", "2i", 0.0771, 0.3276, 0.7456], ["O", "2i", 0.1808, 0.7183, 0.0161], ["O", "2i", 0.3082, 0.4369, 0.2748], ["N", "2i", 0.1819, 0.9119, 0.1868], ["N", "2i", 0.1955, 0.8764, 0.3769], ["S", "2i", 0.4796, 0.8976, 0.6528]], "relaxed_in": "r²SCAN+rVV10", "starting_structure": "a measured one from the Crystallography Open Database"}, "ground_state": {"method": "r²SCAN+rVV10", "program": "our DFT code", "energy_above_hull_meV_per_atom": 210, "magnetic_order": "none"}, "notes_on_the_results": {"notes": ["The remaining notes are on the crystal's structure and ground state.", "Its volume ends 7% smaller than in the measured structure from which it began. The calculation leaves out thermal and zero-point expansion."]}, "run_times": {"this_property": ["Our DFT code, r²SCAN+rVV10 single point with Bader charges (76 atoms, 60 k-points): 39 s on 16 vCPUs (AMD EPYC)."]}}